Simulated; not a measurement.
{"subject": "Segregation of Zr to the coincidence interface of Rh(111) with N-terminated TiN(111)", "series": ["Guests at the coincidence interface of Rh(111) with N-terminated TiN(111), in which the guest changes", "Zr at the interfaces of Rh (fcc), in which the other material or the faces that meet changes"], "method": "Plane-wave PAW r²SCAN, at a cutoff of 510 eV, with no spin–orbit coupling, zero-point energy or entropy. The periodic cell has 187 sites and one guest for every 1.00 nm² of the interface, 10.7 Å from its images. Its size is fixed, and its second interface, whose atoms are held, is 12.7 Å away across the Rh. The learned potential PET-MAD proposed forms at the interface from 27 starts. r²SCAN relaxed 7 of those forms, mostly the likeliest to be lowest. The perfect crystal, in a cell of 108 sites, was searched likewise. The starts had the guest both on sites and in holes, and an atom that it replaces goes to the perfect crystal. A guest beside a vacancy wasn't tried, and a large one may lie lower there. Nor was it tried on the sites of the TiN or inside that, where it may lie lower. Relaxations ran to 0.015 eV/Å, looser than the program's default, on 4 k-points with a Gaussian smearing of 0.25 eV. Each energy is a single point on 25 k-points, at a smearing of 0.15 eV, with a search for lower electronic states, extrapolated to no smearing. In those the program solves a few k-points and interpolates to the rest, which isn't its default, and the search's trials take a coarser mesh. The other cells' meshes are about as dense. The other methods are such single points on r²SCAN's lowest structures, scaled to their own volume of Rh: PBEsol (480 eV, lengths × 0.9943) and RPBE (480 eV, lengths × 1.0142). Neighbours are an element's atoms up to 1.25 times as far as its nearest. A segregation energy is a form's energy less that of the guest's lowest form in the perfect crystal, so a negative one means that the interface binds it. Whether the guest would dissolve or precipitate isn't tested.", "known_errors": "In our tests on 6 cases at interfaces, twice the area moved the lowest segregation energy by 0.04 eV on average (8% of the mean size, and at most 0.11 eV), and the change in the work of separation by 0.07 eV on average (8% of the mean size, and at most 0.18 eV). Harder searches on other potentials found a form over 0.05 eV lower, in the bulk or at the interface, in none of 20 random cases, and on the faces in 4 of 20. None of those tests had a compound wire or SiO2. ", "lab_check": "Too few measurements could be compared to pass or fail our segregation energies at interfaces. Against the only one, a loosely measured enthalpy at Al's interface with Al₂O₃, r²SCAN bound the guest too weakly, by 57% of the measured size.", "clean_interface": {"method": "r²SCAN", "surface_cells_of_wire_and_partner": [16, 13], "angle_between_their_shortest_lattice_vectors_deg": 13.9, "wire_strain_percent": 0, "partner_principal_strains_percent": [-0.4, -0.4], "wire_thickness_A": 12.7, "partner_thickness_A": 8.9, "wire_atoms_in_a_full_layer": 16, "wire_atoms_added_at_the_interface": 0, "wires_outer_layers": [{"atoms": 16, "spacing_from_the_partners_first_layer_A": 1.83}], "pairs_across_the_interface": {"Rh-N": {"shortest_A": 1.98, "within_2.56_A": {"pairs_per_nm2": 19.0, "mean_A": 2.12}}, "Rh-Ti": {"shortest_A": 2.86, "within_3.62_A": {"pairs_per_nm2": 33.0, "mean_A": 3.22}}}, "work_of_separation_J_m2": 2.13, "work_of_parting_one_layer_within_the_wire_J_m2": 4.41, "found_by": "learned potentials' searches over translations and the number of the wire's atoms, with the lowest forms relaxed in r²SCAN. The orientation and termination were chosen, and the interface was kept sharp."}, "in_the_perfect_crystal": [{"form": "in place of Rh", "r²SCAN": {"site_without_the_guest": {"neighbours": "12 Rh at a mean 2.69 Å", "Voronoi_volume_A3": 13.7}, "guest_to_neighbours_A": {"Rh": [2.72, 2.72, 2.72, 2.72, 2.72, 2.72, 2.72, 2.72, 2.72, 2.72, 2.72, 2.72]}, "guest_Voronoi_volume_A3": 14.2, "largest_move_of_the_host_A": 0.04, "guest_Bader_charge_e": 1.73}}], "at_the_interface": [{"form": "in place of Rh, 0.9 Å from the plane", "such_places_per_nm2": 3.0, "r²SCAN": {"site_without_the_guest": {"neighbours": "1 N at a mean 2.14 Å and 9 Rh at a mean 2.68 Å", "Voronoi_volume_A3": 13.0}, "guest_off_that_site_A": 0.45, "guest_to_neighbours_A": {"N": [2.17, 2.3, 2.31], "Rh": [2.64, 2.69, 2.72, 2.72, 2.81, 2.84, 2.91, 2.91, 2.95]}, "guest_Voronoi_volume_A3": 12.9, "largest_move_of_the_host_A": 0.28, "guest_Bader_charge_e": 1.93, "segregation_energy_eV": -1.62}}, {"form": "in place of Rh, 0.9 Å from the plane", "such_places_per_nm2": 3.0, "r²SCAN": {"site_without_the_guest": {"neighbours": "1 N at a mean 2.13 Å, 9 Rh at a mean 2.69 Å and 1 Ti at a mean 2.86 Å", "Voronoi_volume_A3": 12.9}, "guest_off_that_site_A": 0.32, "guest_to_neighbours_A": {"N": [2.19, 2.33, 2.38], "Rh": [2.62, 2.68, 2.68, 2.74, 2.81, 2.83, 2.85, 2.88, 2.88], "Ti": [2.81]}, "guest_Voronoi_volume_A3": 12.9, "largest_move_of_the_host_A": 0.2, "guest_Bader_charge_e": 1.92, "segregation_energy_eV": -1.26}}, {"form": "in place of Rh, 0.9 Å from the plane (the tightest site)", "such_places_per_nm2": 3.0, "r²SCAN": {"site_without_the_guest": {"neighbours": "2 N at a mean 2.25 Å, 9 Rh at a mean 2.70 Å and 1 Ti at a mean 2.87 Å", "Voronoi_volume_A3": 12.8}, "guest_to_neighbours_A": {"N": [2.18, 2.21], "Rh": [2.62, 2.63, 2.7, 2.76, 2.78, 2.82, 2.86, 2.87, 2.89], "Ti": [2.96, 3.41, 3.44]}, "guest_Voronoi_volume_A3": 13.1, "largest_move_of_the_host_A": 0.19, "guest_Bader_charge_e": 1.91, "segregation_energy_eV": -1.16}}, {"form": "in place of Rh, 0.9 Å from the plane", "such_places_per_nm2": 3.0, "r²SCAN": {"site_without_the_guest": {"neighbours": "1 N at a mean 2.00 Å and 9 Rh at a mean 2.68 Å", "Voronoi_volume_A3": 13.0}, "guest_off_that_site_A": 0.37, "guest_to_neighbours_A": {"N": [2.07, 2.46], "Rh": [2.64, 2.7, 2.7, 2.71, 2.79, 2.84, 2.85, 2.85, 2.89]}, "guest_Voronoi_volume_A3": 13.4, "largest_move_of_the_host_A": 0.24, "guest_Bader_charge_e": 1.9, "segregation_energy_eV": -0.48}}, {"form": "in place of Rh, 0.9 Å from the plane", "such_places_per_nm2": 3.0, "r²SCAN": {"site_without_the_guest": {"neighbours": "1 N at a mean 2.00 Å and 9 Rh at a mean 2.69 Å", "Voronoi_volume_A3": 13.1}, "guest_off_that_site_A": 0.32, "guest_to_neighbours_A": {"N": [2.07, 2.53], "Rh": [2.63, 2.7, 2.74, 2.75, 2.79, 2.79, 2.82, 2.83, 2.85]}, "guest_Voronoi_volume_A3": 13.5, "largest_move_of_the_host_A": 0.26, "guest_Bader_charge_e": 1.89, "segregation_energy_eV": -0.44}}, {"form": "in place of Rh, 3.1 Å from the plane", "such_places_per_nm2": 1.0, "r²SCAN": {"site_without_the_guest": {"neighbours": "12 Rh at a mean 2.68 Å", "Voronoi_volume_A3": 13.6}, "guest_to_neighbours_A": {"Rh": [2.68, 2.68, 2.68, 2.69, 2.69, 2.69, 2.72, 2.73, 2.73, 2.78, 2.78, 2.78]}, "guest_Voronoi_volume_A3": 14.2, "largest_move_of_the_host_A": 0.08, "guest_Bader_charge_e": 1.74, "segregation_energy_eV": -0.29}}, {"form": "in place of Rh, 3.1 Å from the plane (the roomiest site)", "such_places_per_nm2": 3.0, "r²SCAN": {"site_without_the_guest": {"neighbours": "12 Rh at a mean 2.69 Å", "Voronoi_volume_A3": 13.8}, "guest_to_neighbours_A": {"Rh": [2.66, 2.69, 2.7, 2.71, 2.71, 2.71, 2.72, 2.74, 2.75, 2.76, 2.76, 2.78]}, "guest_Voronoi_volume_A3": 14.3, "largest_move_of_the_host_A": 0.08, "guest_Bader_charge_e": 1.73, "segregation_energy_eV": -0.09}}], "lowest_form": {"segregation_energy_eV": {"r²SCAN": -1.62, "PBEsol": -1.78, "RPBE": -1.54}, "agreement": "The methods agree on the sign. In r²SCAN, PBEsol and RPBE the interface binds the guest. They span 0.24 eV, or 13% of the largest."}, "cohesion": {"method": "The cell is parted between its two materials by 13 Å of vacuum, with a dipole correction, and relaxed. The change in the work of separation is the guest's energy on the faces less that in its lowest form at the interface (Rice and Wang's measure), so a positive one strengthens it and a negative one embrittles it. This is ideal brittle parting, with no plasticity, and it matters only as far as the guest gathers there. r²SCAN relaxed 4 of the potential's forms on the faces. The two materials stay joined at the cell's second interface.", "lab_check": "This sort missed its lab check, of the sign of a guest's effect on adhesion. With the guest in the lowest form that counted on either face, r²SCAN (in some cases r²SCAN+rVV10) had the right sign in 12 of 13 cases where it lowers a measured adhesion, and in 6 of 11 where it raises one (3 of 11 before we found values on oxides' faces unsound, and stopped counting them). With the guest kept on the wire's face those were 9 of 13 and 9 of 11. Most of the measurements are loose, and a bare face can be far more reactive than a real one.", "doubts": ["Some of these results are doubtful; see the notes after them."], "with_the_guest_on_the_face_of_the_wire": {"form": "in place of Rh, 2.0 Å beneath the outermost plane of the face of Rh", "r²SCAN": {"site_without_the_guest": {"neighbours": "12 Rh at a mean 2.68 Å", "Voronoi_volume_A3": 13.5}, "guest_to_neighbours_A": {"Rh": [2.66, 2.66, 2.66, 2.71, 2.71, 2.71, 2.71, 2.71, 2.71, 2.78, 2.78, 2.78]}, "guest_Voronoi_volume_A3": 14.1, "largest_move_of_the_host_A": 0.09, "guest_Bader_charge_e": 1.74, "change_in_work_function_eV": -0.05, "segregation_energy_eV": -0.32}, "change_in_work_of_separation_eV_per_guest": {"r²SCAN": 1.3, "PBEsol": 1.49, "RPBE": 1.26}, "at_this_coverage": {"r²SCAN": {"J_m2": 0.21, "percent_of_the_clean_work": 9.8}}, "agreement": "The methods agree on the sign. In r²SCAN, PBEsol and RPBE it raises the work of this parting, which isn't the easiest. They span 0.23 eV, or 15% of the largest."}, "with_the_guest_on_the_face_of_the_other_material": {"form": "added, 1.2 Å beyond the outermost plane of the face of TiN", "r²SCAN": {"guest_to_neighbours_A": {"N": [1.97, 1.97, 1.97]}, "largest_move_of_the_host_A": 0.28, "guest_Bader_charge_e": 2.13, "change_in_work_function_eV": -2.75, "segregation_energy_eV": -1.69}, "change_in_work_of_separation_eV_per_guest": {"r²SCAN": -0.07, "PBEsol": -0.64, "RPBE": 0.1}, "at_this_coverage": {"r²SCAN": {"J_m2": -0.01, "percent_of_the_clean_work": -0.5}}, "agreement": "The methods disagree on the sign. In r²SCAN and PBEsol it lowers the work of separation of the interface. In RPBE it raises the work of separation of the interface. They span 0.74 eV, or 116% of the largest."}, "notes_on_the_results": {"doubts": ["In r²SCAN, on the faces, the cell without the guest is magnetic, which may be an artefact."]}}, "structure": {"about": "The lowest form at the interface, relaxed in r²SCAN, in Å, from the guest outwards. The interface is normal to z.", "cell": [[10.749, 0.0, 0.0], [-5.375, 9.309, 0.0], [-5.375, 3.103, 21.653]], "atoms": "Zr 0.00 0.00 0.00; N -1.50 0.41 1.51; N 0.60 -1.64 1.50; N 1.34 1.19 1.46; Rh 1.20 -2.32 -0.38; Rh 1.37 2.29 -0.36; Rh 2.70 -0.04 -0.34; Rh -2.71 0.15 -0.24; Rh -1.56 -2.31 -0.34; Rh -1.33 2.49 -0.31; Rh 1.26 0.80 -2.49; Rh -0.13 -1.49 -2.49; Rh -1.43 0.85 -2.45; Ti -1.07 -1.25 2.58; Ti -0.27 1.70 2.55; Ti 1.89 -0.47 2.50; N -2.28 -2.40 1.57; N -0.67 3.35 1.49; N 0.19 -0.01 3.83; N 3.50 -0.98 1.44; Rh 2.58 -1.52 -2.53; Rh -2.80 -1.48 -2.49; Rh -0.05 3.17 -2.49; Ti -3.14 0.89 2.53; Ti 1.03 -3.32 2.49; Ti 2.61 2.39 2.45; Rh 3.94 -2.26 -0.32; Rh -0.10 -4.61 -0.36; N -4.37 -0.27 1.49; Rh 4.02 2.32 -0.35; N -3.58 2.57 1.59; Rh -4.04 2.44 -0.35; Rh 1.23 -3.82 -2.52; Rh 3.96 0.82 -2.52; N -2.71 -0.74 3.85; N -1.89 2.13 3.83; Rh 2.62 3.13 -2.52; Rh -1.45 -3.82 -2.52; N -0.63 -2.89 3.86; N 1.01 2.85 3.82; Rh -4.10 0.85 -2.49; Rh 1.22 -0.71 -4.69; Rh -2.76 3.18 -2.52; N 2.24 4.08 1.57; N 2.67 -3.84 1.56; N 2.27 -2.16 3.83; Rh -0.11 1.61 -4.68; Rh -1.46 -0.70 -4.68; N 3.08 0.69 3.83; Ti -3.96 -1.95 2.51; Ti -2.34 3.79 2.47; Ti -1.88 -4.07 2.50; Ti 0.56 4.54 2.52; Rh 2.61 -4.55 -0.32; Ti -1.44 0.46 5.05; Ti 3.91 -2.63 2.52; Ti 0.64 -1.66 5.04; Ti 1.43 1.17 5.03; Ti 4.74 0.22 2.50; Rh 5.39 0.05 -0.31; Rh -0.12 -3.05 -4.72; Rh 2.58 1.62 -4.73; Rh -2.81 1.62 -4.71; Rh 3.94 -3.81 -2.51; Rh 5.28 -1.49 -2.52; Ti -2.29 -2.40 5.05; Ti -0.63 3.32 5.04; Rh 3.92 -0.71 -4.69; Rh 2.57 -3.04 -4.70; Ti 3.52 -0.99 5.06; Rh -2.80 -3.03 -4.69; Rh 1.23 3.94 -4.69; Rh -4.14 -0.71 -4.68; N -4.78 1.40 3.85; Rh -1.45 3.94 -4.70; N -3.53 -3.60 3.85; N -1.04 5.01 3.84; N -1.03 -1.21 6.24; N -0.20 1.65 6.25; N 1.86 -0.49 6.25; N 5.57 -3.12 1.43; Ti -5.22 3.08 2.50; N 5.16 -1.46 3.84; Ti -3.51 2.58 5.04; Ti -4.36 -0.27 5.07; Rh -5.46 3.16 -2.52; Rh -0.14 0.07 -6.87; Ti 2.70 -3.84 5.04; N -6.46 1.90 1.58; N -3.94 4.29 3.85; Rh 6.59 -2.31 -0.32; N -3.10 0.93 6.25; Rh 5.34 -4.61 -0.28; N 1.04 -3.37 6.21; N 2.68 2.36 6.23; Rh 2.55 0.06 -6.89; Rh 1.21 -2.26 -6.89; Rh 1.21 2.40 -6.88; Rh -4.14 3.94 -4.71; Rh -1.48 -2.26 -6.90; Rh -5.49 1.61 -4.70; Rh -1.48 2.40 -6.88; Rh -2.83 0.07 -6.89; N -5.58 4.77 1.61; Ti 0.22 -0.03 7.56; N -2.27 3.79 6.24; N -3.94 -1.93 6.28; Rh 5.26 -3.04 -4.69; N 0.62 4.50 6.25; N 3.94 -2.64 6.28; Ti -2.66 -0.70 7.57; Rh 6.63 -3.83 -2.50; Ti -1.83 2.12 7.56; Ti -0.57 -2.88 7.57; Ti 1.06 2.82 7.56; Ti 5.58 -3.11 5.07; Ti 3.08 0.67 7.57; Rh 3.90 -2.26 -6.90; Ti 2.31 -2.23 7.61; Rh 3.90 2.40 -6.89; Rh -0.13 -4.58 -6.89; Ti -6.43 1.87 5.04; Rh -4.17 2.40 -6.89; N -6.84 3.55 3.85; N -5.17 3.07 6.21; Rh 5.24 0.07 -6.90; Rh 2.55 -4.58 -6.90; N -5.99 0.21 6.27; N 0.66 -1.71 8.50; N -1.42 0.45 8.63; N 1.46 1.17 8.63; Ti -5.59 4.76 5.03; Ti -0.98 4.95 7.57; N -2.20 -2.38 8.50; Ti -4.78 1.41 7.61; Rh 1.19 0.86 -9.06; Rh -0.12 -1.47 -9.07; Rh -6.83 3.94 -4.70; Rh -1.49 0.85 -9.06; N -0.60 3.30 8.63; Rh 7.99 -4.69 -0.33; N 3.48 -0.99 8.62; Ti -3.91 4.24 7.57; N -3.51 2.58 8.50; Rh 2.56 -1.48 -9.09; Rh -0.16 3.18 -9.06; Ti -5.56 -1.46 7.71; Rh -2.83 -1.46 -9.08; N -4.30 -0.22 8.62; Rh 5.24 -4.58 -6.89; Rh 6.58 -2.25 -6.89; Rh 3.86 0.86 -9.09; Rh 1.22 -3.82 -9.09; Rh 2.51 3.21 -9.07; Rh -1.50 -3.76 -9.09; Rh -2.86 3.14 -9.07; Rh -4.21 0.83 -9.09; Rh -0.25 0.10 10.38; N -2.66 5.39 8.50; Rh 5.22 -1.47 -9.06; Rh 3.87 -3.82 -9.08; Rh 2.56 0.12 10.33; Ti -8.51 4.04 5.03; Rh 1.08 -2.18 10.41; Rh 1.19 2.35 10.38; Rh -2.87 0.02 10.33; Rh -1.49 2.47 10.38; N 5.64 -3.18 8.62; Rh -1.60 -2.31 10.41; Ti -6.83 3.56 7.57; N -6.45 1.90 8.50; N -7.24 5.23 6.22; Rh -5.57 3.16 -9.08; N -5.56 4.74 8.45; Rh 3.79 -2.14 10.40; Rh -0.25 4.77 10.33; Rh 7.93 -4.57 -6.88; Rh -4.13 2.45 10.41; Rh -4.28 -2.34 10.40; Rh -5.44 0.08 10.40; Rh 6.55 -3.77 -9.08; Rh -2.89 4.84 10.41; N -8.46 4.05 8.50; Rh -6.81 2.38 10.41; Rh -5.56 4.74 10.43; Ti -8.83 5.74 7.61; Rh -8.26 4.65 10.41"}, "run_times": ["relaxations with the learned potential PET-MAD, which propose the guest's sites, 3 runs (108 to 187 atoms): 145 to 325 s each on 16 vCPUs (Intel Xeon).", "r²SCAN relaxation, 3 runs (108 to 109 atoms): 135 to 516 s each on 8 vCPUs (AMD EPYC).", "r²SCAN single point, with a search for lower electronic states, in the DFT code, 3 runs (108 to 187 atoms): 35 to 181 s each on one H200.", "r²SCAN single point, with a search for lower electronic states, in the DFT code, 7 runs (108 to 187 atoms): 1,049 to 2,776 s each on 16 vCPUs (AMD EPYC, Intel Xeon, Intel Xeon 6975P-C).", "PBEsol stresses of the perfect crystal, for its lattice, in the DFT code (1 atoms): 6 s on 16 vCPUs (AMD EPYC).", "PBEsol single point, with a search for lower electronic states, in the DFT code (108 atoms): 156 s on 16 vCPUs (AMD EPYC).", "PBEsol single point, with a search for lower electronic states, in the DFT code, 5 runs (108 to 188 atoms): 25 to 51 s each on one H100.", "RPBE stresses of the perfect crystal, for its lattice, in the DFT code (1 atoms): 5 s on 16 vCPUs (AMD EPYC).", "RPBE single point, with a search for lower electronic states, in the DFT code (108 atoms): 196 s on 16 vCPUs (AMD EPYC).", "RPBE single point, with a search for lower electronic states, in the DFT code, 3 runs (108 to 187 atoms): 24 to 78 s each on one H200.", "r²SCAN relaxation, 2 runs (187 atoms): 14 to 25 s each on one H200.", "r²SCAN relaxation, 8 runs (187 atoms): 240 to 723 s each on 16 vCPUs (AMD EPYC, Intel Xeon).", "r²SCAN single point, with a search for lower electronic states, in the DFT code, in which at least one calculation stopped for want of memory: 215 s on 16 vCPUs (AMD EPYC).", "r²SCAN single point, with a search for lower electronic states, in the DFT code, 4 runs (187 to 188 atoms): 76 to 192 s each on one H100.", "PBEsol single point, with a search for lower electronic states, in the DFT code, 2 runs (187 atoms): 34 to 75 s each on one H200.", "RPBE single point, with a search for lower electronic states, in the DFT code, 4 runs (187 to 188 atoms): 41 to 63 s each on one H100.", "r²SCAN relaxation, 5 runs (187 to 188 atoms): 16 to 27 s each on one H100."]}